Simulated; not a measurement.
{"formula": "Ag7As", "space_group": "Fm-3m", "property": "relaxed structure and formation energy", "method": {"name": "r²SCAN", "program": "dft", "known_error": "On alloys and other crystals with few anions or none in our tests, it missed measured formation enthalpies by 0.05 eV per atom and volumes by 1.5% on average. Its competing phases and elements may have used any of our builds. Put on one zero, their energies agreed within 0.13 meV per atom in nine of ten, but about one magnetic run in fifty ended in another state."}, "notes": ["A learned potential took the relaxation's first steps, and DFT finished it. No distortion of lower symmetry was looked for, except any that an order of spins or orbitals brings, so the crystal may be unstable against one.", "The hull is built from a list of measured and predicted phases of these elements, in the same method. Most of those were relaxed by a learned potential and then loosely by DFT, which in a few left the potential's cell as it was.", "In our tests the cohesive energies of 22 transition metals missed by 0.4 eV per atom on average, and a compound carries its elements' errors in proportion.", "The states at the Fermi level are averaged over about 0.1 eV.", "A label such as Ag1 counts that element's sites, in the structure's order.", "The formation energy is relative to fcc Ag and black As (not its usual form).", "Our list of phases has no other structure of this formula, so none was compared."], "structure": {"cell": {"a": 8.241}, "sites": [["Ag", "4a", 0, 0, 0], ["Ag", "24d", 0, 0.25, 0.25], ["As", "4b", 0.5, 0.5, 0.5]], "relaxed_in": "r²SCAN", "before_relaxation": {"source": "a calculated one from the Alexandria database", "space_group": "Fm-3m", "cell": {"a": 8.343}, "sites": [["Ag", "4a", 0, 0, 0], ["Ag", "24d", 0, 0.25, 0.25], ["As", "4b", 0.5, 0.5, 0.5]]}}, "values": {"formation_energy_eV_per_atom": 0.069, "energy_above_hull_meV_per_atom": 69, "cohesive_energy_eV_per_atom": 2.8, "band_gap_eV": 0.0, "states_at_fermi_level_per_eV_per_atom": 0.23, "unenhanced_sommerfeld_coefficient_mJ_per_K2_per_mol_of_atoms": 0.54, "density_g_per_cm3": 9.85, "volume_Å3_per_atom": 17.49, "magnetic_order": "none", "dimensions_of_bonding": 3, "is_polar": false, "nearest_neighbours_Å": {"Ag–Ag": 2.91, "Ag–As": 2.91}, "neighbours": {"Ag1": "12 Ag at 2.91 Å [cuboctahedron]", "Ag2": "10 Ag at 2.91 Å and 2 As at 2.91 Å", "As": "12 Ag at 2.91 Å [AsAg₁₂ cuboctahedron]"}, "lowest_mixture_of_other_formulas": [{"formula": "Ag", "share_of_atoms": 0.875}, {"formula": "As", "share_of_atoms": 0.125}], "energy_above_that_mixture_meV_per_atom": 69}, "notes_on_the_results": {"notes": ["No lower state came from starting with parallel or opposed spins.", "Its electrons could fill whole bands, but these overlap the next by at least 1.01 eV."]}, "run_times": {"relaxation_and_ground_state": ["The learned potential PET-MAD, first guess at the structure, which DFT may not use (8 atoms): 13 s on 4 vCPUs (Intel Xeon).", "r²SCAN single point, 8 runs: from 5 s (8 atoms, 6×6×6 k-mesh, light settings) to 25 s (16 atoms, 108 k-points, spin-polarised, light settings) on 4 vCPUs (AMD EPYC), summing to 89 s.", "r²SCAN relaxation (8 atoms, 7×7×7 k-mesh, 4 steps): 10 s on 4 vCPUs (AMD EPYC).", "r²SCAN single point with band energies (8 atoms, 7×7×7 k-mesh, bands at 68 k-points): 10 s on 4 vCPUs (AMD EPYC).", "Together these used 8.1 vCPU-minutes."]}}